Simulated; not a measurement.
{"formula": "C11H12O4", "space_group": "P-1", "property": "electric field gradients and quadrupole couplings", "method": {"name": "r²SCAN+rVV10", "program": "dft", "known_error": "In our tests on 74 crystals, 83 quadrupole couplings of various elements lay typically 10% from the measured ones, and within 25% four times in five, though small ones can be far off."}, "notes": ["The gradients are for atoms at rest. Vzz is the tensor's principal value of largest size. A coupling is the size of eQVzz/h, for the isotope's tabulated quadrupole moment Q (Stone, IAEA, INDC(NDS)-0833, 2021). A site's number counts its element's sites in the structure's order.", "Our tests had no ²H. Where water or a CH₃, NH₃ or NH₄ group turns, a measured coupling is an average, and can be far smaller.", "The remaining notes are on the crystal's structure and ground state.", "In a crystal of molecules, the gap in r²SCAN+rVV10 was typically 35 to 45% narrower than by G₀W₀ in our tests."], "caution": "Some of these results are doubtful; see the notes after them.", "values": {"sites": {"C1": {"Vzz_1e21_V_per_m2": -3.64, "asymmetry": 0.11}, "C2": {"Vzz_1e21_V_per_m2": 0.77, "asymmetry": 0.84}, "C3": {"Vzz_1e21_V_per_m2": -0.54, "asymmetry": 0.3}, "C4": {"Vzz_1e21_V_per_m2": -4.08, "asymmetry": 0.1}, "C5": {"Vzz_1e21_V_per_m2": 1.08, "asymmetry": 0.56}, "C6": {"Vzz_1e21_V_per_m2": -0.68, "asymmetry": 0.63}, "C7": {"Vzz_1e21_V_per_m2": -3.83, "asymmetry": 0.35}, "C8": {"Vzz_1e21_V_per_m2": 1.38, "asymmetry": 0.71}, "C9": {"Vzz_1e21_V_per_m2": 4.46, "asymmetry": 0.18}, "C10": {"Vzz_1e21_V_per_m2": -0.8, "asymmetry": 0.89}, "C11": {"Vzz_1e21_V_per_m2": -4.36, "asymmetry": 0.84}, "H1": {"Vzz_1e21_V_per_m2": 2.73, "asymmetry": 0.02, "isotope": "2H", "quadrupole_coupling_size_MHz": 0.189, "highest_NQR_line_MHz": 0.143}, "H2": {"Vzz_1e21_V_per_m2": 2.73, "asymmetry": 0.03, "isotope": "2H", "quadrupole_coupling_size_MHz": 0.188, "highest_NQR_line_MHz": 0.143}, "H3": {"Vzz_1e21_V_per_m2": 2.76, "asymmetry": 0.05, "isotope": "2H", "quadrupole_coupling_size_MHz": 0.191, "highest_NQR_line_MHz": 0.145}, "H4": {"Vzz_1e21_V_per_m2": 2.73, "asymmetry": 0.04, "isotope": "2H", "quadrupole_coupling_size_MHz": 0.189, "highest_NQR_line_MHz": 0.144}, "H5": {"Vzz_1e21_V_per_m2": 2.7, "asymmetry": 0.02, "isotope": "2H", "quadrupole_coupling_size_MHz": 0.187, "highest_NQR_line_MHz": 0.141}, "H6": {"Vzz_1e21_V_per_m2": 2.73, "asymmetry": 0.06, "isotope": "2H", "quadrupole_coupling_size_MHz": 0.188, "highest_NQR_line_MHz": 0.144}, "H7": {"Vzz_1e21_V_per_m2": 2.71, "asymmetry": 0.01, "isotope": "2H", "quadrupole_coupling_size_MHz": 0.188, "highest_NQR_line_MHz": 0.141}, "H8": {"Vzz_1e21_V_per_m2": 2.67, "asymmetry": 0.07, "isotope": "2H", "quadrupole_coupling_size_MHz": 0.184, "highest_NQR_line_MHz": 0.142}, "H9": {"Vzz_1e21_V_per_m2": 2.78, "asymmetry": 0.04, "isotope": "2H", "quadrupole_coupling_size_MHz": 0.192, "highest_NQR_line_MHz": 0.146}, "H10": {"Vzz_1e21_V_per_m2": 2.73, "asymmetry": 0.02, "isotope": "2H", "quadrupole_coupling_size_MHz": 0.188, "highest_NQR_line_MHz": 0.142}, "H11": {"Vzz_1e21_V_per_m2": 2.66, "asymmetry": 0.02, "isotope": "2H", "quadrupole_coupling_size_MHz": 0.184, "highest_NQR_line_MHz": 0.139}, "H12": {"Vzz_1e21_V_per_m2": 2.81, "asymmetry": 0.08, "isotope": "2H", "quadrupole_coupling_size_MHz": 0.194, "highest_NQR_line_MHz": 0.15}, "O1": {"Vzz_1e21_V_per_m2": 14.4, "asymmetry": 0.01, "Vzz_axis": "at 28° to its shortest bond (to C)", "isotope": "17O", "quadrupole_coupling_size_MHz": 8.91, "highest_NQR_line_MHz": 2.67}, "O2": {"Vzz_1e21_V_per_m2": -13.0, "asymmetry": 0.4, "Vzz_axis": "at 89° to its shortest bond (to C)", "isotope": "17O", "quadrupole_coupling_size_MHz": 8.02, "highest_NQR_line_MHz": 2.34}, "O3": {"Vzz_1e21_V_per_m2": 17.8, "asymmetry": 0.95, "Vzz_axis": "at 36° to its shortest bond (to C)", "isotope": "17O", "quadrupole_coupling_size_MHz": 11.0, "highest_NQR_line_MHz": 2.94}, "O4": {"Vzz_1e21_V_per_m2": 15.4, "asymmetry": 0.56, "Vzz_axis": "at 28° to its shortest bond (to C)", "isotope": "17O", "quadrupole_coupling_size_MHz": 9.56, "highest_NQR_line_MHz": 2.72}}}, "structure": {"cell": {"a": 6.976, "b": 8.749, "c": 9.176, "alpha": 110.34, "beta": 102.66, "gamma": 107.22}, "sites": [["C", "2i", 0.0458, 0.4438, 0.1997], ["C", "2i", 0.0623, 0.7967, 0.0875], ["C", "2i", 0.1168, 0.6753, 0.9586], ["C", "2i", 0.2107, 0.4527, 0.7101], ["C", "2i", 0.2307, 0.3271, 0.5632], ["C", "2i", 0.2651, 0.9421, 0.2315], ["C", "2i", 0.3186, 0.674, 0.9886], ["C", "2i", 0.3671, 0.5615, 0.8612], ["C", "2i", 0.3826, 0.8304, 0.6757], ["C", "2i", 0.3892, 0.0966, 0.2], ["C", "2i", 0.4403, 0.8805, 0.2798], ["H", "2i", 0.0303, 0.1436, 0.969], ["H", "2i", 0.0453, 0.2797, 0.8683], ["H", "2i", 0.1239, 0.1901, 0.5291], ["H", "2i", 0.1836, 0.3552, 0.4567], ["H", "2i", 0.2279, 0.9943, 0.3436], ["H", "2i", 0.2589, 0.8036, 0.7296], ["H", "2i", 0.3237, 0.1977, 0.22], ["H", "2i", 0.3446, 0.7106, 0.5639], ["H", "2i", 0.3965, 0.3413, 0.5908], ["H", "2i", 0.3843, 0.0463, 0.0714], ["H", "2i", 0.4107, 0.7977, 0.3446], ["H", "2i", 0.5271, 0.5645, 0.883], ["O", "2i", 0.0098, 0.4482, 0.6799], ["O", "2i", 0.2336, 0.4624, 0.2437], ["O", "2i", 0.3734, 0.9679, 0.6227], ["O", "2i", 0.4819, 0.7777, 0.1341]], "relaxed_in": "r²SCAN+rVV10", "starting_structure": "a measured one from the Crystallography Open Database"}, "ground_state": {"method": "r²SCAN+rVV10", "program": "dft", "energy_above_hull_meV_per_atom": 205, "magnetic_order": "none"}, "notes_on_the_results": {"notes": ["By Löwdin's projections, O1's p orbital along the axis of Vzz holds 1.28 electrons, and the two across it 1.69 each on average; O3's p orbital along the axis of Vzz holds 1.24 electrons, and the two across it 1.74 each on average; O4's p orbital along the axis of Vzz holds 1.27 electrons, and the two across it 1.71 each on average. These counts move charge from anions to cations, so they compare only between sites with like neighbours, and to about 0.03 electron. In our tests such counts followed large changes of a gradient, but not always those of about 10%.", "Where the asymmetry is near 1, Vzz's sign and axis say little."]}, "run_times": {"this_property": ["r²SCAN+rVV10 single point with electric field gradients (54 atoms, 96 k-points): 11 s on 16 vCPUs (AMD EPYC).", "r²SCAN+rVV10 single point (54 atoms, 96 k-points): 38 s on 16 vCPUs (Intel Xeon).", "Together these used 13 vCPU-minutes."]}}